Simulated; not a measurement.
{"formula": "CaMnAl4SiO3(PO4)3(OH)5", "space_group": "C2/m", "property": "band gap", "method": {"name": "HSE06, without phonons or spin–orbit coupling", "program": "dft"}, "notes": ["Excitations within a partly filled d shell can absorb light far below this gap.", "The remaining notes are on the crystal's structure and ground state.", "r²SCAN+U can choose the wrong magnetic order, or give one to a crystal that really has none."], "values": {"band_gap_eV": 6.21, "gap_type": "direct", "valence_top_at": "Γ", "conduction_bottom_at": "Γ", "least_direct_gap_eV": 6.21, "sizes_of_the_largest_moments_within_atomic_spheres_μB": {"Mn": 4.23}}, "structure": {"cell": {"a": 17.171, "b": 11.471, "c": 7.319, "beta": 113.78}, "sites": [["Ca", "4g", 0, 0.2424, 0], ["Mn", "4i", 0.2134, 0, 0.9474], ["Al", "8j", 0.1176, 0.3714, 0.7707], ["Al", "8j", 0.1322, 0.1337, 0.4978], ["H", "4i", 0.173, 0, 0.3024], ["H", "4i", 0.31, 0, 0.6263], ["H", "4i", 0.3614, 0, 0.9374], ["H", "8j", 0.046, 0.2903, 0.4536], ["Si", "4i", 0.4479, 0, 0.6628], ["P", "4i", 0.0337, 0, 0.7669], ["P", "8j", 0.2097, 0.2457, 0.194], ["O", "4i", 0.0929, 0, 0.6462], ["O", "4i", 0.0957, 0, 0.9849], ["O", "4i", 0.1776, 0, 0.4383], ["O", "4i", 0.3473, 0, 0.0564], ["O", "4i", 0.3674, 0, 0.7298], ["O", "4i", 0.4056, 0, 0.418], ["O", "8j", 0.0043, 0.3835, 0.7548], ["O", "8j", 0.0228, 0.1094, 0.2828], ["O", "8j", 0.0885, 0.2585, 0.5779], ["O", "8j", 0.1384, 0.2684, 0.9863], ["O", "8j", 0.1639, 0.2241, 0.3307], ["O", "8j", 0.2306, 0.1474, 0.7391], ["O", "8j", 0.2376, 0.3617, 0.8151]], "relaxed_in": "r²SCAN+U (U = 1.7 eV on Mn)", "starting_structure": "a calculated one from the Materials Project"}, "ground_state": {"method": "r²SCAN+U", "program": "dft", "energy_above_hull_meV_per_atom": 0, "band_gap_eV": 5.16, "magnetic_order": "antiferromagnetic"}, "notes_on_the_results": {"on_the_method": {"known_error": "We have no test on such salts of divalent manganese, and in our tests on ten ionic halides without moments, to which it gave 4 to 6 eV, HSE06 was 1.1 to 2.6 eV narrower than the measured band gap."}}, "run_times": {"this_property": ["HSE06 single point with band energies (70 atoms, 12 k-points, bands at 3 k-points, spin-polarised): 1.9 min on 32 vCPUs (AMD EPYC)."]}}